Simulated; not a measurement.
{"formula": "RbKAs2S4", "space_group": "C2", "property": "effective masses", "method": {"name": "r²SCAN+rVV10 without spin–orbit coupling or phonons, as the bare bands' conductivity masses, averaged over each edge's carriers at 300 K", "program": "The DFT code and BoltzTraP2 26.3.1", "known_error": "We have no test on bands as narrow as its holes', whose masses depend strongly on the functional, and whose real carriers often hop as small polarons, while in our tests the electrons' masses of 12 semiconductors were 8% off HSE06's."}, "notes": ["A carrier's mass is the harmonic mean over directions.", "The distance to the next band is the least at one k-point, among the states within 0.1 eV of the edge.", "Coordinates of k are in the reciprocal axes of the conventional cell.", "The remaining notes are on the crystal's structure and ground state.", "The gap in r²SCAN+rVV10 is typically 20 to 30% too narrow, by our tests."], "structure": {"cell": {"a": 8.429, "b": 9.695, "c": 6.498, "beta": 118.7}, "sites": [["Rb", "2a", 0, 0, 0], ["K", "2b", 0, 0.6909, 0.5], ["As", "2a", 0, 0.4158, 0], ["As", "2b", 0, 0.2736, 0.5], ["S", "4c", 0.196, 0.4126, 0.4579], ["S", "4c", 0.1977, 0.2773, 0.9606]], "relaxed_in": "r²SCAN+rVV10", "starting_structure": "a calculated one from the Open Quantum Materials Database"}, "values": {"electron_mass_mₑ": 0.68, "electron_masses_by_direction_mₑ": {"at 6° from a": 0.48, "along b": 0.53, "at 6° from the normal to the ab plane": 2.0}, "electron_density_of_states_mass_mₑ": 1.2, "effective_density_of_conduction_states_at_300_K_per_cm3": 3.2e+19, "conduction_bottom_at": "near k = (0.1, 1, −0.33)", "distance_to_the_next_conduction_band_eV": 0.06, "hole_mass_mₑ": 4.1, "hole_masses_by_direction_mₑ": {"at 2° from c": 2.1, "at 2° from the normal to the bc plane": 6.4, "along b": 11}, "hole_density_of_states_mass_mₑ": 7.9, "effective_density_of_valence_states_at_300_K_per_cm3": 5.5e+20, "valence_top_at": "near k = (0.1, 1, −0.1)", "distance_to_the_next_valence_band_eV": 0.22}, "ground_state": {"method": "r²SCAN+rVV10", "program": "dft", "energy_above_hull_meV_per_atom": 44, "magnetic_order": "none"}, "run_times": {"this_property": ["r²SCAN+rVV10 single point with band energies, 5 runs (8 atoms, 36 k-points): from 7 s (bands at 76 k-points) to 19 s (bands at 320 k-points) on 16 vCPUs, summing to 66 s.", "r²SCAN+rVV10 single point with band energies, 2 runs (8 atoms, 36 k-points): 14 s (bands at 2 k-points) and 21 s (bands at 30 k-points) on 4 vCPUs (Intel Xeon).", "BoltzTraP2, band interpolation and Boltzmann transport (8 atoms, 4 bands, 612 irreducible k-points): 32 s on 4 vCPUs (Intel Xeon).", "Together these used 22 vCPU-minutes."]}}